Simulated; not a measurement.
{"guest": "H", "face": "Mo(321)", "about": "H in place of Mo, from the face inwards. That bears on whether it gathers at the face of a growing film of Mo, or is buried in it. The face was cut from the crystal with a = 3.15 Å. It has narrow (110) terraces, between close-packed steps.", "method": "Plane-wave PAW DFT in VASP 6.6.1, with its usual datasets at 450 eV. rev-vdW-DF2 made the structures, from the proposals of the learned potential PET-MAD. RPBE, BEEF-vdW and r²SCAN+rVV10 are single points on those, with all lengths scaled to each one's own lattice. The face is an ideal one, in a small cell with no other defect, and energies are electronic unless they say otherwise. The slab is Mo39, 9.9 Å thick with its lowest 12 atoms held, in a cell of 0.56 nm² by 23.6 Å. Its k-mesh is 3×3 for structures and 4×5 shifted for energies, which are extrapolated from a Gaussian smearing of 0.2 eV, and have a dipole correction. The slab's runs have no spin, and each state was tested for a magnet from one start in rev-vdW-DF2. Against rev-vdW-DF2's, lengths are +0.9% in RPBE, +0.6% in BEEF-vdW, +0.0% in r²SCAN+rVV10. The guest is counted from ½ H2, in the gas, and the atom that it replaces from solid Mo.", "search": "One Mo atom was replaced in each of 4 of its planes. At each site, PET-MAD relaxed 32 starts up to 1.5 Å off the site, and DFT the lowest one or two that stayed within 2.4 Å of it and left the other atoms on theirs. Any structure in which whole planes of the film had slid was set aside, even if lower, since these values are for the unfaulted film. The guest may be lower between the atoms, on top of the face, or where a neighbour has filled the site, none of which is sought here, and nor is any barrier.", "known_errors": ["Our check against measurements, mostly quoted ones, had only lone atoms in pure metals, with no halogen and only two on a lattice site. It added the interstitials' zero-point energies. For the deepest H's energy against the enthalpy of solution in the bulk, in 14 cases (H), rev-vdW-DF2 was off by a mean 0.11 eV (24% of their mean size), and by 21% in the changes between them, which met our mark. The first figure is 42% in RPBE, 52% in BEEF-vdW and 23% in r²SCAN+rVV10. For the face's state against the deepest, beside the enthalpy of segregation, in 15 cases (C, S, Si and H), rev-vdW-DF2 was off by a mean 0.29 eV (23% of their mean size), and by 56% in the changes between them, which missed our mark. The first figure is 25% in RPBE, 25% in BEEF-vdW and 30% in r²SCAN+rVV10. Those on a lattice site were off by 0.70 eV (50%) and 0.75 eV (79%), against measurements that we had marked beforehand as weak.", "In random samples, the differences between a case's states and tops moved by a mean 0.01 eV (1% of their mean size) and at most 0.10 eV, in 174 cases, with two more k-points each way in rev-vdW-DF2. Lone atoms' formation energies then moved by a mean 0.01 eV (1% of their mean size) and at most 0.14 eV, in 171 cases. The Bader charges' grid wasn't tested.", "Our DFT code, a second code with its own datasets, differed on the energies between states and tops by a mean 0.02 eV (1% of their mean size) and at most 0.14 eV, in 122 cases, and in r²SCAN+rVV10 by a mean 0.02 eV (1% of their mean size) and at most 0.15 eV, in 122 cases. It didn't repeat the formation energies.", "On lattice sites, a larger slab moved those differences in rev-vdW-DF2 by a mean 0.11 eV (13% of their mean size) and at most 0.53 eV, in 18 cases, and the formation energies by a mean 0.09 eV (5% of their mean size) and at most 0.59 eV, in 20 cases.", "Between the atoms, a larger slab moved those differences in rev-vdW-DF2 by a mean 0.08 eV (4% of their mean size) and at most 0.37 eV, in 9 cases, and the formation energies by a mean 0.05 eV (4% of their mean size) and at most 0.20 eV, in 9 cases.", "With three times the starts, on the same potential, 1 of 119 states and 1 of 15 tops were new or over 0.05 eV lower."], "sites": [{"site_under_the_outermost_atoms_Å": 0.0, "the_guest_lies": "at the side of the vacancy, whose own cost these energies include", "formation_energy_eV": {"rev-vdW-DF2": -0.3, "RPBE": -0.23, "BEEF-vdW": -0.22, "r²SCAN+rVV10": -0.39, "range": "0.17 eV, 60% of their mean size", "signs": "agree"}, "energy_over_that_at_4.0_Å_eV": {"rev-vdW-DF2": -2.81, "RPBE": -2.76, "BEEF-vdW": -2.95, "r²SCAN+rVV10": -3.09, "range": "0.33 eV, 11% of their mean size", "signs": "agree"}, "in_rev-vdW-DF2": {"move_off_the_site_Å": 2.39, "height_over_the_clean_face's_outermost_atoms_Å": 0.59, "nearest_neighbours_Å": {"Mo": [1.9, 1.9]}, "bader_charge_e": -0.44, "largest_move_of_a_film_atom_Å": 0.14, "it_and_its_neighbours_Å": "H 0.00 0.00 0.59; Mo -1.38 -0.10 -0.71; Mo 1.32 -0.17 -0.77"}}, {"site_under_the_outermost_atoms_Å": 0.7, "the_guest_lies": "at the side of the vacancy, whose own cost these energies include", "formation_energy_eV": {"rev-vdW-DF2": 0.82, "RPBE": 0.86, "BEEF-vdW": 0.89, "r²SCAN+rVV10": 0.88, "range": "0.07 eV, 8% of their mean size", "signs": "agree"}, "energy_over_that_at_4.0_Å_eV": {"rev-vdW-DF2": -1.7, "RPBE": -1.67, "BEEF-vdW": -1.83, "r²SCAN+rVV10": -1.82, "range": "0.16 eV, 9% of their mean size", "signs": "agree"}, "in_rev-vdW-DF2": {"move_off_the_site_Å": 2.3, "height_over_the_clean_face's_outermost_atoms_Å": 0.08, "nearest_neighbours_Å": {"Mo": [1.89, 1.89]}, "bader_charge_e": -0.42, "largest_move_of_a_film_atom_Å": 0.09, "it_and_its_neighbours_Å": "H 0.00 0.00 0.08; Mo -0.07 -1.11 -1.44; Mo -1.07 1.31 -0.76"}}, {"site_under_the_outermost_atoms_Å": 2.3, "the_guest_lies": "at the side of the vacancy, whose own cost these energies include", "formation_energy_eV": {"rev-vdW-DF2": 2.56, "RPBE": 2.58, "BEEF-vdW": 2.76, "r²SCAN+rVV10": 2.75, "range": "0.20 eV, 8% of their mean size", "signs": "agree"}, "energy_over_that_at_4.0_Å_eV": {"rev-vdW-DF2": 0.05, "RPBE": 0.05, "BEEF-vdW": 0.03, "r²SCAN+rVV10": 0.05, "range": "0.02 eV, of values near zero", "signs": "too near zero to tell"}, "in_rev-vdW-DF2": {"move_off_the_site_Å": 1.12, "height_over_the_clean_face's_outermost_atoms_Å": -1.56, "nearest_neighbours_Å": {"Mo": [1.82, 1.98, 2.24]}, "bader_charge_e": -0.3, "largest_move_of_a_film_atom_Å": 0.11, "it_and_its_neighbours_Å": "H 0.00 0.00 -1.56; Mo 0.24 0.93 -0.02; Mo 1.04 -1.53 -0.85; Mo 2.04 0.42 -2.38"}}, {"site_under_the_outermost_atoms_Å": 4.0, "the_guest_lies": "at the side of the vacancy, whose own cost these energies include", "formation_energy_eV": {"rev-vdW-DF2": 2.51, "RPBE": 2.53, "BEEF-vdW": 2.72, "r²SCAN+rVV10": 2.7, "range": "0.21 eV, 8% of their mean size", "signs": "agree"}, "in_rev-vdW-DF2": {"move_off_the_site_Å": 1.28, "height_over_the_clean_face's_outermost_atoms_Å": -4.72, "nearest_neighbours_Å": {"Mo": [1.9, 2.14, 2.23, 2.28, 2.33]}, "bader_charge_e": -0.36, "largest_move_of_a_film_atom_Å": 0.1, "it_and_its_neighbours_Å": "H 0.00 0.00 -4.72; Mo -1.18 1.12 -5.70; Mo 1.55 1.10 -5.69; Mo -0.22 1.59 -3.17; Mo -0.28 -1.32 -6.56; Mo -2.08 -0.81 -4.03"}}], "doubts": ["Some of these results are doubtful; see the notes after them."], "notes_on_the_results": {"doubts": ["The state at 0.7 Å isn't the lowest that was found. A structure with the guest over 2.4 Å from the site lies 0.13 eV lower, in rev-vdW-DF2 on the structures' mesh, and such structures weren't sought for themselves.", "The state at 2.3 Å isn't the lowest that was found. A structure with one of the film's atoms moved by over 1.5 Å lies 2.91 eV lower, in rev-vdW-DF2 on the structures' mesh, and such structures weren't sought for themselves."]}, "run_times": ["rev-vdW-DF2 single points on a crystal at several volumes in VASP (1 atoms): 353 s on 16 vCPUs (AMD EPYC).", "RPBE single points on a crystal at several volumes in VASP (1 atoms): 25 s on 16 vCPUs (AMD EPYC).", "BEEF-vdW single points on a crystal at several volumes in VASP (1 atoms): 420 s on 16 vCPUs (AMD EPYC).", "r²SCAN+rVV10 single points on a crystal at several volumes in VASP (1 atoms): 94 s on 16 vCPUs (AMD EPYC).", "a search with the learned potential PET-MAD, 5 runs (39 atoms): 27 to 51 s each on 16 vCPUs (AMD EPYC, Intel Xeon).", "rev-vdW-DF2 relaxation of a slab in VASP, with the learned potential PET-MAD choosing the steps, 12 runs (39 atoms): 602 to 4,759 s each on 16 vCPUs (AMD EPYC, Intel Xeon).", "rev-vdW-DF2 single point on a slab in VASP, with Bader's charges by critic2, 6 runs (39 atoms): 424 to 735 s each on 16 vCPUs (AMD EPYC, Intel Xeon).", "RPBE, BEEF-vdW and r²SCAN+rVV10 single points on a slab in VASP, 5 runs (39 atoms): 1,782 to 3,189 s each on 16 vCPUs (AMD EPYC).", "rev-vdW-DF2 test for spin in VASP, 5 runs (39 atoms): 1,044 to 5,549 s each on 16 vCPUs (AMD EPYC).", "rev-vdW-DF2 relaxation of a molecule, and its single points in four functionals, in VASP (2 atoms): 132 s on 16 vCPUs (AMD EPYC)."]}